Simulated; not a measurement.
{"formula": "Na3OCl", "space_group": "Pm-3m", "property": "point defect", "of": {"defect": "Ce on Na's site"}, "method": {"name": "r²SCAN supercell at one k-point, searched from several starting structures in PBEsol, corrected for its size, and set against HSE06's band edges", "program": "VASP 6.6.1, with our DFT code for the band edges and the permittivity, and pydefect 0.10.1 for the correction", "known_error": "Levels of a 4f shell weren't checked against measurement, but in r²SCAN Eu's lay 1.1 and 2.9 eV nearer the valence band, in two crystals, than an empirical model of spectra puts them; formation energies were 0.5 eV off for Schottky and Frenkel pairs, nearly all in halides, and a like calculation of neutral oxygen vacancies was 0.8 eV off."}, "notes": ["Where Ce has a partly filled d or f shell, its levels are less sure, since r²SCAN misplaces such a shell. Spin–orbit coupling is left out, though it is strong in the f shell of Ce.", "The remaining notes are on the crystal's structure and ground state.", "The gap in r²SCAN is typically 20 to 30% too narrow, by our tests."], "caution": "Some of these results are doubtful; see the notes after them.", "structure": {"cell": {"a": 4.466}, "sites": [["Na", "3c", 0, 0.5, 0.5], ["O", "1b", 0.5, 0.5, 0.5], ["Cl", "1a", 0, 0, 0]], "relaxed_in": "r²SCAN", "starting_structure": "a measured one from the Crystallography Open Database"}, "values": {"host_band_gap_eV": 3.58, "stable_charges": [3, 2, 1, 0], "further_charges_may_be_stable": true, "transition_levels": [{"charges": "+3/+2", "above_valence_band_eV": 0.87, "below_conduction_band_eV": 2.71}, {"charges": "+2/+1", "above_valence_band_eV": 3.4, "below_conduction_band_eV": 0.18}, {"charges": "+1/0", "above_valence_band_eV": null, "below_conduction_band_eV": null}], "formation_energy_with_fermi_level_at_valence_band_top_eV": {"+3": -3.56, "+2": -2.69, "+1": 0.71, "0": null}, "formation_energy_with_fermi_level_in_mid_gap_eV": 0.89, "growth_for_these_energies": {"favours_the_defect": "most", "chemical_potentials_from_elements_at_0_K_eV": {"Ce": -3.83, "Na": 0.0}, "in_equilibrium_with": ["the phases into which the crystal would decompose, in its place", "elemental Na", "solid Na₂O from the Materials Project", "solid Na₂CeO₃ from the Materials Project"]}, "unpaired_electrons": {"+3": 0, "+2": 1, "+1": 2}, "capture_of_a_carrier": {"charge_before": 3, "captures": "electron", "zero_phonon_line_eV": 2.71, "relaxation_energy_eV": 1.59, "mean_phonon_energy_meV": 60, "huang_rhys_factor": 26.4, "classical_barrier_to_nonradiative_capture_eV": 0.2, "emission_peak_if_radiative_eV": 1.12, "emission_width_at_300_K_eV": 0.8}}, "ground_state": {"method": "r²SCAN", "program": "our DFT code", "energy_above_hull_meV_per_atom": 7, "magnetic_order": "none"}, "notes_on_the_results": {"notes": ["Charges from +3 to −1 were calculated, in a supercell of 50 atoms whose images lie 10.0 Å apart. There, at one mean-value k-point, away from Γ, VASP relaxed 19 defect structures with PBEsol, and then, with r²SCAN, the best at each charge that the defect held. A relaxation stops, often at its first step in the second functional, once it is predicted to gain under 4 meV more in the first or 8 meV in the second, and that gain is counted. One that runs out of steps may have up to 50 meV left. The size correction (after Kumagai and Oba) uses a static permittivity of 14.5.", "Aligned by the mean electrostatic potential, HSE06's valence-band top lies 0.78 eV below r²SCAN's, and its conduction-band bottom 0.09 eV above r²SCAN's, whose gap is 2.71 eV with the supercell's settings. Unless it is said below, a deep level stays put while those edges move, so its depth changes by that edge's shift.", "The level (+1/0) isn't given: a further electron may well be held like the one before it, but this method can't show how deeply. It isn't known whether the defect can turn negative.", "At a charge of +3, it has 2 O at 2.01 Å, where Na had 2 O at 2.23 Å. At a charge of +2, with one unpaired electron and 95% of the atoms' spin on one Ce, it has 2 O at 2.17 Å and 4 Cl at 2.94 Å, where Na had 2 O at 2.23 Å. At a charge of +1, with two unpaired electrons and 88% of the atoms' spin on one Ce, it has 2 O at 2.21 Å and 1 Cl at 3.04 Å, where Na had 2 O at 2.23 Å and 1 Cl at 3.16 Å, and lies 0.3 Å off the site.", "These energies put the crystal 7 meV per atom above its competing phases of other formulas, which is within the functional's error, so it is taken as level with them, which narrows the chemical potentials' range or fixes them.", "At a charge of +3 the defect can capture an electron from the conduction-band bottom, which frees 2.71 eV. The atoms then move, by 3.1 amu^½ Å in mass-weighted distance, and give 1.59 eV to phonons, so the emission peaks at 1.12 eV. Of that relaxation, 0.76 eV is the correction for the cell's size, mostly for the ions' polarisation beyond it. The motion and its forces are only those within the cell. By the forces that set off that motion, the phonons' mean energy is 60 meV, and so the Huang–Rhys factor is 26. That makes the band 0.73 eV wide at half its height in the cold, and 0.80 eV at 300 K. The two states' parabolas cross 0.20 eV up, which is the classical barrier to capture without light. Any error in HSE06's gap passes into these energies. Stiff modes rule the phonons' mean energy, so the Huang–Rhys factor is a lower bound. This isn't the light of a transition within Ce's own d or f shells, which wasn't calculated. In our tests in GaN, this method's emission peaks were 0.15 to 0.9 eV too low.", "These numbers aren't settled, and are only for information. With the Fermi level at the valence-band top, the formation energy came out at 4.27 eV or less at a charge of 0. A bound isn't a run's energy, but that of the next charge with a weakly bound carrier added.", "Cl₂ and O₂ are taken as no richer than at 1000 K and 1 bar, and all else is at 0 K. With the Fermi level less than 1.34 eV above the valence-band top its energy is below zero, so it would form until it had pushed the Fermi level back.", "The size correction reaches 2.6 eV, so the energy at a charge of +3 is less sure. By this method, the last hole at a charge of +3 is bound hardly more deeply, if at all, than one that traps itself in the perfect crystal, which gains 0.96 eV with its self-interaction avoided. So it may belong or pass to the host, and that charge may not be stable. Each charge's spin was chosen at a k-point that splits degenerate levels, and in PBEsol unless another came close there, so a higher one may be the true one. Only the nearest neighbours are listed, so longer bonds may be left out. HSE06 often makes so wide a gap too narrow, by a few tenths of an eV or, in the widest, by over 2 eV, so levels may lie further from one edge or both than is given, and one just inside the true gap may be missed. The edges' error also passes into the formation energies of charged states, and of those with a shallow or localised carrier.", "Another form of this crystal is 3 meV per atom lower, so this one may be unstable to a distortion that this supercell can't hold."]}, "run_times": {"this_property": ["Our DFT code, r²SCAN single point, 2 runs (5 atoms): 3 s (500 k-points) and 4 s (5×5×5 k-mesh) on 4 vCPUs (Intel Xeon).", "Our DFT code, HSE06 single point with band energies (5 atoms, 5×5×5 k-mesh, bands at 2 k-points): 6 s on 16 vCPUs (AMD EPYC).", "Our DFT code, r²SCAN single point with band energies (5 atoms, 256 k-points, bands at 4 k-points): 5 s on 4 vCPUs (Intel Xeon).", "Our DFT code, r²SCAN DFPT Γ-point phonons, permittivity and Born charges with their ground state (5 atoms, 256 k-points, further k-points of its own for the field's response): 31 s on 4 vCPUs (AMD EPYC).", "pydefect, finite-size charge corrections, 23 runs: 1 to 4 s each on 4 vCPUs, summing to 62 s.", "Its runs, timed or not, include those on the perfect crystal, and any on an element, but not those behind its hull of competing phases."]}}